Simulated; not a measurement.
{"formula": "Sr5Cr3F19", "space_group": "P1", "property": "orbital make-up of the electronic states", "method": {"name": "r²SCAN+U (U = 1 eV on Cr), with Löwdin's projections of the states", "program": "our DFT code", "known_error": "In our tests on eleven compounds of Cr to Ni, VASP's U, which acts on other orbitals than our DFT code's, gave the d states 1 to 9 points more of the valence edge, in one made the lowest empty state another band's, and moved the d states' centre up by up to 0.4 eV and the anion's p down by up to 0.6 in the five where those were compared, while another choice of orbitals often changes a share by 10 to 60% of itself."}, "notes": ["Our DFT code projects the states on free atoms' orbitals, made orthogonal by Löwdin's method, and our own script averages over energy, so counts and shares are approximate.", "A shell's centre is the mean energy of the middle 80% of its filled states, over all its element's atoms, and its marks are the means around their 10% and 90% points. Its count includes its share of the bonds, so a formally empty shell has one too.", "What a shell has below the lowest energy that is counted, as in the 2s bands of N, O and F, is left out, so its count can be short.", "Energies are from the valence-band top, and states are counted down to −12 eV. A shell may have gaps between its marks, so its centre is a mean and needn't be a level. Weight in a distant band can pull a mark far out, and the centre too.", "The U lowers the filled states of the shell that it acts on and raises the empty ones, so these figures depend on its size.", "The shares of the highest filled and the lowest empty state are means over any states that are degenerate with them. Those within 0.3 eV can differ, since a flatter band nearby can outweigh that state.", "The rest of the states lies in shells that aren't named, such as most elements' outer s, or in no orbital, as between the atoms. Most metals' empty p shells aren't projected on, so their neighbours' counts and shares take in part of that weight.", "The empty d shell of Sr is projected on for the shares, and not for the counts.", "The d shell of Sr is wide enough to take in part of the neighbours' states, so its weight in the filled states can be too high.", "The remaining notes are on the crystal's structure and ground state.", "In our tests on five chlorides and bromides, the gap in r²SCAN with a U was up to 1.5 eV too narrow. We have tested no fluoride, whose gap may be several eV too narrow.", "r²SCAN+U can choose the wrong magnetic order, or give one to a crystal that really has none."], "caution": "The crystal's structure or ground state is in some doubt; see the notes after the results.", "structure": {"cell": {"a": 8.15, "b": 10.297, "c": 9.958, "alpha": 85.83, "beta": 72.51, "gamma": 73.69}, "sites": [["Sr", "1a", 0, 0, 0], ["Sr", "1a", 0.0021, 0.5266, 0.4982], ["Sr", "1a", 0.2894, 0.5427, 0.1023], ["Sr", "1a", 0.3794, 0.8818, 0.5422], ["Sr", "1a", 0.4417, 0.3623, 0.6908], ["Sr", "1a", 0.4873, 0.1905, 0.2868], ["Sr", "1a", 0.5592, 0.8315, 0.1041], ["Sr", "1a", 0.7665, 0.9701, 0.6812], ["Sr", "1a", 0.8651, 0.4015, 0.9581], ["Sr", "1a", 0.95, 0.18, 0.3572], ["Cr", "1a", 0.0939, 0.6851, 0.8214], ["Cr", "1a", 0.0937, 0.1743, 0.6642], ["Cr", "1a", 0.3443, 0.1482, 0.0002], ["Cr", "1a", 0.5934, 0.6193, 0.7766], ["Cr", "1a", 0.6257, 0.5407, 0.2948], ["Cr", "1a", 0.8424, 0.8238, 0.3436], ["F", "1a", 0.0919, 0.5278, 0.9356], ["F", "1a", 0.1275, 0.7605, -0.023], ["F", "1a", 0.0548, 0.0431, 0.555], ["F", "1a", 0.1027, 0.2085, 0.9922], ["F", "1a", 0.15, 0.5766, 0.6557], ["F", "1a", 0.1309, 0.3207, 0.7451], ["F", "1a", 0.2389, 0.1787, 0.1974], ["F", "1a", 0.2162, 0.0315, 0.7579], ["F", "1a", 0.2478, 0.4048, 0.3117], ["F", "1a", 0.3102, 0.9704, 0.02], ["F", "1a", 0.3575, 0.6174, 0.7693], ["F", "1a", 0.3662, 0.3264, 0.9823], ["F", "1a", 0.3182, 0.1634, 0.5276], ["F", "1a", 0.4133, 0.6662, 0.2715], ["F", "1a", 0.4141, 0.9657, 0.3134], ["F", "1a", 0.4971, 0.6742, 0.9698], ["F", "1a", 0.4731, 0.1267, 0.8041], ["F", "1a", 0.572, 0.0757, 0.0374], ["F", "1a", 0.5652, 0.8031, 0.7124], ["F", "1a", 0.6775, 0.5456, 0.5946], ["F", "1a", 0.4984, 0.4531, 0.449], ["F", "1a", 0.6081, 0.4399, 0.8471], ["F", "1a", 0.5924, 0.4194, 0.1722], ["F", "1a", 0.6556, 0.9667, 0.4528], ["F", "1a", 0.6621, 0.7102, 0.3782], ["F", "1a", 0.6915, 0.1875, 0.556], ["F", "1a", 0.7562, 0.6032, 0.1222], ["F", "1a", 0.7931, 0.8843, 0.1724], ["F", "1a", 0.8301, 0.5828, 0.7792], ["F", "1a", 0.8443, 0.805, 0.8837], ["F", "1a", 0.8034, 0.1663, 0.1823], ["F", "1a", 0.8467, 0.4245, 0.3109], ["F", "1a", 0.8964, 0.7743, 0.5175], ["F", "1a", 0.8835, 0.1678, 0.8172], ["F", "1a", 0.9728, 0.3032, 0.555], ["F", "1a", 0.9994, 0.9347, 0.2999], ["F", "1a", 1.0207, 0.6625, 0.2708], ["F", "1a", 1.1125, 0.8313, 0.7]], "relaxed_in": "r²SCAN+U (U = 1 eV on Cr)", "starting_structure": "a calculated one from the Materials Project"}, "values": {"filled_shells": {"Cr 3d": {"electrons_per_atom": 3.9, "centre_eV": -2.11, "lower_mark_eV": -5.0, "upper_mark_eV": -0.1}, "F 2p": {"electrons_per_atom": 5.7, "centre_eV": -3.45, "lower_mark_eV": -4.9, "upper_mark_eV": -2.2}}, "shares_within_0.3_eV_of_the_valence_band_top_percent": {"Cr 3d": 69, "F 2p": 27, "Sr 4d": 1, "the rest": 3}, "shares_within_0.3_eV_of_the_conduction_band_bottom_percent": {"Cr 3d": 76, "F 2p": 16, "Sr 4d": 1, "the rest": 7}, "shares_of_the_highest_filled_state_percent": {"Cr 3d": 68, "F 2p": 28, "Sr 4d": 1, "the rest": 3}, "shares_of_the_lowest_empty_state_percent": {"Cr 3d": 76, "F 2p": 16, "Sr 4d": 1, "the rest": 7}}, "ground_state": {"method": "r²SCAN+U", "program": "our DFT code", "energy_above_hull_meV_per_atom": 41, "magnetic_order": "ferrimagnetic", "kind_of_order_is_decided_in_this_method": false}, "notes_on_the_results": {"notes": ["The remaining notes are on the crystal's structure and ground state.", "The crystal's relaxation moved far from the starting structure.", "Started from a learned potential's guess instead, DFT relaxes the crystal into another form, with space group P1 and 13.85 Å³ per atom, which is 12 meV per atom lower.", "Another structure of this formula, one from the Materials Project in space group P1 too but with its atoms arranged differently, lies 37 meV per atom below the crystal.", "The magnetic order is undecided, since the lowest states are too close to rank with confidence. Its opposed Cr moments are equal, as in an antiferromagnet, and it counts as ferrimagnetic only because no symmetry relates their sites."]}, "run_times": {"this_property": ["Our DFT code, r²SCAN+U single point with density of states, 2 runs (54 atoms, 36 k-points, 288-point k-mesh for the density of states, spin-polarised): 32 to 48 min each on 16 vCPUs (Intel Xeon).", "Of these, the runs added for the analysis of the shells (methods run: r²SCAN+U) used 13 vCPU-hours.", "Of these, the runs added for the analysis of the band edges (methods run: r²SCAN+U) used 8.5 vCPU-hours.", "A calculation may also rest on runs that weren't added for it."]}}